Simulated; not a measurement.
{"formula": "Mg2NbVO6", "space_group": "R3", "property": "surface energy and band edges", "of": {"face": "(0 1 -1 2)", "terminations": ["2 O, with 2 Mg at 0.36 Å beneath it as cut", "2 O, with NbV at 0.35 Å beneath it as cut"]}, "method": {"name": "r²SCAN+U (U = 1 eV on V) on a slab", "program": "dft"}, "notes": ["The cut breaks 7.1 Mg–O (2.01 to 2.06 Å), 3.5 Nb–O (1.93 Å) and 3.5 V–O (1.97 Å) bonds per nm², for the two new faces together.", "The slab's two sides differ, so its energy and stress are their means, and any pair of numbers is in the order of the terminations.", "With a U, the d or f electrons at a face may have several states, and no other was sought.", "The slab is bare and stoichiometric. A learned potential (PET-OMat) chose its cut.", "The remaining notes are on the crystal's structure and ground state.", "In our tests on oxides, the gap in r²SCAN with a U missed measured ones by 0.5 eV on average, and was about as often too wide as too narrow.", "r²SCAN+U can choose the wrong magnetic order, or give one to a crystal that really has none."], "caution": "Some of these results are doubtful; see the notes after them.", "values": {"mean_surface_energy_J_per_m2": null, "ionisation_energy_eV": null, "electron_affinity_eV": null}, "structure": {"cell": {"a": 5.138, "c": 13.877}, "sites": [["Mg", "3a", 0, 0, 0], ["Mg", "3a", 0, 0, 0.4945], ["Nb", "3a", 0, 0, 0.2069], ["V", "3a", 0, 0, 0.7071], ["O", "9b", 0.0396, 0.3485, 0.2728], ["O", "9b", 0.042, 0.6856, 0.7743]], "relaxed_in": "r²SCAN+U (U = 1 eV on V)", "starting_structure": "a calculated one from the Alexandria database", "slab": {"atoms": 60, "thickness_A": 22.5, "surface_cell": {"a": 5.14, "b": 5.5, "gamma": 90.0}}}, "ground_state": {"method": "r²SCAN+U", "program": "dft", "energy_above_hull_meV_per_atom": 39, "magnetic_order": "antiferromagnetic"}, "notes_on_the_results": {"notes": ["As cut, the slab has an electric field inside, from a polar cut or from charge that passes between its sides, and it wasn't relaxed. Another termination of this face needn't have one. Such a field tilts a slab's levels, and makes its energy depend on its thickness. So its figures are unreliable, and none is given as a value."], "on_the_method": {"known_error": "None applies, since it gives no value."}}, "run_times": {"this_property": ["The learned potential PET-OMat, first guess at the structure, which DFT may not use (20 atoms): 11 s on 4 vCPUs (AMD EPYC).", "The learned potential PET-OMat, screening and relaxations of candidate slabs, 7 runs: from 11 s (at most 96 atoms) to 6.2 min (at most 200 atoms, 6 faces) on 16 vCPUs, summing to 23 min.", "r²SCAN+U single point, 28 runs (spin-polarised): from 13 s (20 atoms, 72 k-points) to 41 min (100 atoms, 60 k-points, cell with vacuum) on 16 vCPUs, summing to 3.6 h.", "r²SCAN+U single point, 2 runs (160 atoms, 36 k-points, spin-polarised, cell with vacuum): 49 min each on 32 vCPUs (Intel Xeon).", "r²SCAN+U single point, out of memory (100 atoms, 77 k-points, spin-polarised, cell with vacuum): 32 s on 32 vCPUs (AMD EPYC).", "r²SCAN+U relaxation in a fixed cell, 7 runs (spin-polarised): from 55 s (20 atoms, 66 k-points, 5 steps) to 33 min (160 atoms, 9 k-points, cell with vacuum, 11 steps) on 16 vCPUs, summing to 63 min.", "r²SCAN+U single point with band energies (160 atoms, 12 k-points, bands at 14 k-points, spin-polarised, cell with vacuum): 15 min on 16 vCPUs (Intel Xeon).", "r²SCAN+U single point with band energies (20 atoms, 32 k-points, bands at 1 k-point, spin-polarised): 43 s on 4 vCPUs (Intel Xeon).", "HSE06 single point with band energies (20 atoms, 32 k-points, bands at 5 k-points, spin-polarised): 1.7 min on 16 vCPUs (AMD EPYC).", "Together these used 137 vCPU-hours.", "These runs were for 7 cuts of its faces together."]}}